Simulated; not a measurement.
{"formula": "MgAu2F8", "space_group": "C2/m", "property": "Mössbauer parameters", "of": {"nucleus": "197Au"}, "method": {"name": "r²SCAN+rVV10", "program": "dft", "known_error": "Those of linear gold(I) were 11 to 38% too small, and those of square-planar gold(III) up to 1.9 mm/s off, most of all where the measured one is near zero."}, "notes": ["Spin–orbit coupling is left out, which can move the gradients at and beside Au. In our tests it moved some heavy elements' by next to nothing, and Bi's in Bi₂Se₃ by over half.", "The remaining notes are on the crystal's structure and ground state.", "In our tests on compounds of Rh, Ir, Pd, Pt or Au with oxygen or a halogen, the gap in r²SCAN+rVV10 was typically 30 to 50% narrower than HSE06's, which may itself be too wide."], "values": {"sites": {"Au": {"isomer_shift_mm_per_s": null, "quadrupole_splitting_mm_per_s": -3.22, "Vzz_1e21_V_per_m2": -30.3, "asymmetry": 0.09, "Vzz_axis": "at 90° to its shortest bond (to F)"}}}, "structure": {"cell": {"a": 8.841, "b": 6.432, "c": 5.321, "beta": 102.71}, "sites": [["Mg", "2a", 0, 0, 0], ["Au", "4i", 0.3515, 0, 0.7438], ["F", "4i", 0.1317, 0, 0.7485], ["F", "4i", 0.4323, 0, 0.2565], ["F", "8j", 0.1427, 0.1983, 0.2373]], "relaxed_in": "r²SCAN+rVV10", "starting_structure": "a calculated one from the Alexandria database"}, "ground_state": {"method": "r²SCAN+rVV10", "program": "dft", "energy_above_hull_meV_per_atom": 21, "magnetic_order": "none"}, "notes_on_the_results": {"notes": ["The parameters are for atoms at rest. Velocities are for the γ ray of 77.3 keV. The splitting has the sign of eQVzz, for the ground level's tabulated quadrupole moment Q of +547 mb (Stone, IAEA, INDC(NDS)-0833, 2021).", "At Au the isomer shift comes out as −1.20 mm/s.", "By Löwdin's projections in the DFT code, Au's d orbitals hold 8.81 electrons, and dxy + dx²−y² − (dxz + dyz)/2 − dz² is −0.94, with z along the axis of Vzz. These counts move charge from anions to cations, so they compare only between sites with like neighbours, and to about 0.03 electron. A positive imbalance makes Vzz more positive, but uneven p orbitals, which aren't counted, often outweigh it.", "The isomer shift is against a source in Pt, from the density at the nucleus by a straight line that is fitted to the measured shifts of 12 sites. It misses those by nearly a fifth of their range, so the shift isn't given as a value.", "The remaining notes are on the crystal's structure and ground state.", "The crystal lies 21 meV per atom above another structure of this formula, a measured one (COD 1510402) in space group P2_1/c."]}, "run_times": {"this_property": ["r²SCAN+rVV10 single point with electric field gradients (11 atoms, 288 k-points): 39 s on 4 vCPUs (Intel Xeon).", "r²SCAN+rVV10 single point (11 atoms, 288 k-points): 14 s on 16 vCPUs (AMD EPYC).", "Together these used 6.3 vCPU-minutes."]}}